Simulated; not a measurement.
{"formula": "ZnO", "space_group": "P6_3mc", "property": "point defect", "of": {"defect": "Ta on Zn's site"}, "method": {"name": "r²SCAN supercell at one k-point, searched from several starting structures in PBEsol, relaxed in VASP, given its energies by single points in our DFT code, corrected for its size, and set against HSE06's band edges, with VASP's changes of energy in a larger supercell of 140 atoms", "program": "VASP 6.6.1 for the supercells' structures, with our DFT code for their energies, our DFT code for the band edges and the permittivity, and pydefect 0.10.1 for the correction", "known_error": "Twenty-nine levels of Ti to Cu, nearly all in tetrahedral semiconductors, were 0.2 eV from measured ones on average, but both in gaps of over 3.5 eV were 0.8 too high; formation energies were 0.5 eV off for Schottky and Frenkel pairs, nearly all in halides, and a like calculation of neutral oxygen vacancies was 0.8 eV off; those tests had no larger supercell and no 4d or 5d guest. All those tests but the oxygen vacancies' had VASP's energies for the supercells, and not our DFT code's. The cells weren't relaxed again in our DFT code, which would usually change the energies only slightly."}, "notes": ["Charges from +3 to +1 were calculated, in a supercell of 72 atoms whose images lie 9.7 Å apart. There, at one mean-value k-point, away from Γ, VASP relaxed ten defect structures with PBEsol, and then, with r²SCAN, the best at each charge that the defect held. A relaxation stops, often at its first step in the second functional, once it is predicted to gain under 4 meV more in the first or 8 meV in the second, and that gain is counted. One that runs out of steps may have up to 50 meV left. The size correction (after Kumagai and Oba) uses a static permittivity of 8.8 to 9.7 by axis.", "Where Ta has a partly filled d or f shell, its levels are less sure, since r²SCAN misplaces such a shell.", "Spin–orbit coupling is left out, though it is strong in the 5d shell of Ta, so any level or spin that involves that shell is less sure.", "The remaining notes are on the crystal's structure and ground state.", "The gap of an oxide of Zn, Cd, In or tetravalent Sn in r²SCAN is often half the real one."], "caution": "Some of these results are doubtful; see the notes after them.", "structure": {"cell": {"a": 3.235, "c": 5.212}, "sites": [["Zn", "2b", "1/3", "2/3", 0], ["O", "2b", "1/3", "2/3", 0.3795]], "relaxed_in": "r²SCAN", "starting_structure": "a measured one from the Crystallography Open Database"}, "values": {"host_band_gap_eV": 2.53, "stable_charges": [3, 2], "further_charges_may_be_stable": true, "transition_levels": [{"charges": "+3/+2", "above_valence_band_eV": null, "below_conduction_band_eV": null}], "formation_energy_with_fermi_level_at_valence_band_top_eV": {"+3": -4.87, "+2": null}, "formation_energy_with_fermi_level_in_mid_gap_eV": -1.07, "growth_for_these_energies": {"favours_the_defect": "most", "chemical_potentials_from_elements_at_0_K_eV": {"Ta": -2.76, "Zn": 0.0}, "in_equilibrium_with": ["elemental Zn", "solid Zn₃Ta₂O₈ from the Materials Project"]}}, "ground_state": {"method": "r²SCAN", "program": "our DFT code", "energy_above_hull_meV_per_atom": 0, "magnetic_order": "none"}, "notes_on_the_results": {"notes": ["Aligned by the mean electrostatic potential, HSE06's valence-band top lies 0.92 eV below r²SCAN's, and its conduction-band bottom 0.38 eV above r²SCAN's, whose gap is 1.23 eV with the supercell's settings. Unless it is said below, a deep level stays put while those edges move, so its depth changes by that edge's shift.", "The formation energies and levels are from single points in our DFT code with r²SCAN, at the same k-point, on the structures that VASP relaxed: the perfect cell's and the defect's at a charge of +3. The elements' energies are our DFT code's too, as the chemical potentials are. The structures, the spins, the orbitals that decide which states count, the band masses and the changes in the larger supercell are VASP's. So are r²SCAN's own gap and band edges above.", "With r²SCAN, VASP also relaxed the states that are stable or nearly so in a larger supercell, of 140 atoms whose images lie 12.4 Å apart, and corrected them likewise. That changed their energies by −0.16 eV at +3. The results include those changes, while the structures and any other state's energy are the first cell's. Counting from the valence-band top, the first cell alone gave (+3/+2) not settled; (+2/+1) not settled; (+1/0) not settled. A still larger cell might move the formation energy by up to as much again, either way.", "The level (+3/+2) isn't settled: at a charge of +2, no state was found that holds its electron, but with a calculated band mass of 0.2 free-electron masses that would be bound too tightly for a hydrogen-like model. It isn't known whether the defect can turn negative.", "At a charge of +3, it has 4 O at 1.88 Å, where Zn had 4 O at 1.97 Å.", "These further numbers aren't settled. With a calculated band mass of 0.2 free-electron masses, a hydrogen-like model would bind the electron at a charge of +2 by roughly 0.3 eV, though it doesn't hold for so tight an orbit.", "Whether a charge more negative than +2 is stable isn't known, since that turns on an energy that this method can't give.", "These numbers aren't settled, and are only for information. With the Fermi level at the valence-band top, the formation energy came out at −2.59 eV or less at a charge of +2, −0.19 eV or less at +1 and 2.30 eV or less at 0. A bound isn't a run's energy, but that of the next charge with a weakly bound carrier added.", "O₂ is taken as no richer than at 1000 K and 1 bar, and all else is at 0 K. With the Fermi level less than 1.62 eV above the valence-band top its energy is below zero, so it would form until it had pushed the Fermi level back.", "The size correction reaches 2.3 eV in the first supercell, so the energy at a charge of +3 is less sure. Each charge's spin was chosen at a k-point that splits degenerate levels, and in PBEsol unless another came close there, so a higher one may be the true one. Only the nearest neighbours are listed, so longer bonds may be left out. HSE06 often makes so wide a gap too narrow, by a few tenths of an eV or, in the widest, by over 2 eV, so levels may lie further from one edge or both than is given, and one just inside the true gap may be missed. The edges' error also passes into the formation energies of charged states, and of those with a shallow or localised carrier.", "This defect has settled charges or levels only in r²SCAN, so no other functional confirms them."]}, "run_times": {"this_property": ["Our DFT code, r²SCAN single point, 3 runs: from 4 s (4 atoms, 245 k-points) to 18 s (72 atoms, 1 k-point, charged cell) on 4 vCPUs (Intel Xeon), summing to 38 s.", "Our DFT code, HSE06 single point with band energies (4 atoms, 405 k-points, bands at 1 k-point): 16 s on 16 vCPUs (AMD EPYC).", "Our DFT code, r²SCAN single point with band energies (4 atoms, 486 k-points, bands at 4 k-points): 6 s on 4 vCPUs (Intel Xeon Platinum 8488C).", "Our DFT code, r²SCAN DFPT Γ-point phonons, permittivity and Born charges with their ground state (4 atoms, 600 k-points, further k-points of its own for the field's response): 44 s on 4 vCPUs (Intel Xeon).", "pydefect, finite-size charge corrections, 13 runs: 1 to 2 s each on 4 vCPUs (AMD EPYC), summing to 25 s.", "Its runs, timed or not, include those on the perfect crystal, and any on an element, but not those behind its hull of competing phases."]}}